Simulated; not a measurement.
{"formula": "Y4AsS2", "space_group": "C2/m", "property": "relaxed structure and formation energy", "method": {"name": "r²SCAN", "program": "dft", "known_error": "On compounds other than oxides and halides in our tests, it missed measured formation enthalpies by 0.06 eV per atom and volumes by 1.6% on average. Its competing phases and elements may have used any of our builds. Put on one zero, their energies agreed within 0.13 meV per atom in nine of ten, but about one magnetic run in fifty ended in another state."}, "notes": ["A learned potential took the relaxation's first steps, and DFT finished it. No distortion of lower symmetry was looked for, except any that an order of spins or orbitals brings, so the crystal may be unstable against one.", "The hull is built from a list of measured and predicted phases of these elements, in the same method. Most of those were relaxed by a learned potential and then loosely by DFT, which in a few left the potential's cell as it was.", "In our tests the cohesive energies of 22 transition metals missed by 0.4 eV per atom on average, and a compound carries its elements' errors in proportion.", "The states at the Fermi level are averaged over about 0.1 eV.", "A label such as Y1 counts that element's sites, in the structure's order.", "The formation energy is relative to hcp Y (ferromagnetic in r²SCAN, unlike the real metal; the moments lower that metal by about 40 meV per Y atom), black As (not its usual form) and orthorhombic S₈.", "Our list of phases has no other structure of this formula, so none was compared."], "values": {"formation_energy_eV_per_atom": -1.725, "energy_above_hull_meV_per_atom": 111, "cohesive_energy_eV_per_atom": 5.33, "band_gap_eV": 0.0, "states_at_fermi_level_per_eV_per_atom": 0.45, "unenhanced_sommerfeld_coefficient_mJ_per_K2_per_mol_of_atoms": 1.05, "density_g_per_cm3": 4.73, "volume_Å3_per_atom": 24.82, "magnetic_order": "none", "dimensions_of_bonding": 3, "is_polar": false, "nearest_neighbours_Å": {"Y–S": 2.73, "Y–As": 2.79}, "neighbours": {"Y1": "3 S (2 at 2.73 and 1 at 2.80 Å) and 1 As at 2.79 Å [YS₃As, all to one side, with angles of 75, 88, 92 and 131°]", "Y2": "3 S (1 at 2.73 and 2 at 2.84 Å) and 2 As at 2.81 Å", "As": "6 Y (2 at 2.79 and 4 at 2.81 Å)", "S": "6 Y (3 at 2.73, 1 at 2.80 and 2 at 2.84 Å)"}, "shortest_distances_of_other_pairs_Å": {"Y–Y": 3.85}, "lowest_mixture_of_other_formulas": [{"formula": "Y6S5", "space_group": "C2/m", "share_of_atoms": 0.471, "formation_energy_eV_per_atom": -2.068, "structure_is_from": "Alexandria"}, {"formula": "Y3As2S", "space_group": "Immm", "share_of_atoms": 0.429, "formation_energy_eV_per_atom": -2.009, "structure_is_from": "Alexandria"}, {"formula": "Y", "share_of_atoms": 0.1}], "energy_above_that_mixture_meV_per_atom": 111}, "structure": {"cell": {"a": 14.789, "b": 3.927, "c": 6.675, "beta": 116.34}, "sites": [["Y", "4i", 0.1255, 0, 0.4595], ["Y", "4i", 0.3713, 0, 0.0339], ["As", "2a", 0, 0, 0], ["S", "4i", 0.2575, 0, 0.2621]], "relaxed_in": "r²SCAN", "before_relaxation": {"source": "a calculated one from the Alexandria database", "space_group": "C2/m", "cell": {"a": 14.786, "b": 3.937, "c": 6.686, "beta": 116.13}, "sites": [["Y", "4i", 0.1257, 0, 0.461], ["Y", "4i", 0.3698, 0, 0.0312], ["As", "2a", 0, 0, 0], ["S", "4i", 0.2575, 0, 0.2631]]}}, "notes_on_the_results": {"notes": ["Through its 1 As and 3 S, Y1 shares edges with 5 Y, and corners with 10 Y (Y–S/As–Y 91 to 180°). Through its 2 As and 3 S, Y2 shares edges with 8 Y, and corners with 9 Y (Y–S/As–Y 91 to 180°).", "No lower state came from starting with parallel spins."]}, "run_times": {"relaxation_and_ground_state": ["The learned potential PET-MAD, first guess at the structure, which DFT may not use (7 atoms): 11 s on 4 vCPUs (Intel Xeon).", "r²SCAN single point, 4 runs (7 atoms): from 6 s (48 k-points, spin-polarised) to 39 s (192 k-points, spin-polarised, light settings) on 4 vCPUs, summing to 76 s.", "r²SCAN single point (7 atoms, 512 k-points): 17 s on 16 vCPUs (Intel Xeon).", "r²SCAN relaxation (7 atoms, 240 k-points, 4 steps): 4 s on 16 vCPUs (AMD EPYC).", "r²SCAN single point with band energies (7 atoms, 240 k-points, bands at 372 k-points): 21 s on 16 vCPUs (Intel Xeon).", "Together these used 17 vCPU-minutes."]}}